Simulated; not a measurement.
{"material": "rutile TiO₂ with 2 In for Ti and 1 O vacancy in 12 formula units, in the lowest arrangement found, stress-free", "wanted": "its energy against competing phases", "series": ["rutile TiO₂ with 2 M for Ti and 1 O vacancy in 12 formula units, in the lowest arrangement found, stress-free: M changes", "rutile TiO₂ with n times 2 In for Ti and 1 O vacancy, in the lowest arrangement found, stress-free: the share changes"], "method": "Plane-wave PAW DFT in VASP 6.6.1 (a patched build, r10 and r13), at 0 K and without spin, in a neutral periodic cell, Ti₁₀In₂O₂₃. It has a cutoff of 600 eV, mostly the GW potentials, a correction for Pulay stress, and 8 k-points, moved a quarter of a step off Γ. The learned potential PET-MAD relaxed all 38 distinct arrangements of the added and missing atoms. It then searched for distortions from 212 shaken starts, and PBEsol relaxed its lowest 6 minima and went on from the lowest. The arrangements had two searches, of which the second and longer favoured symmetric ones, and replaced the first only if PBEsol put it 3 meV per formula unit lower. As the cell repeats, its added In atoms form endless sheets of sites under 4.7 Å apart. Each functional relaxed the atoms and the lattice itself, and went on downhill wherever a vibration at Γ was unstable, alone or with a strain, whose stiffness was taken from the learned potential. So only distortions with this cell's period were tried. Each other phase has its own search and relaxations, in a cell and on a k-mesh of its own. The α-PbO₂-type cell had no test of its vibrations in DFT. PBEsol had put another form of the anatase cell, with 2.3% less volume, within 4 meV per formula unit of its own, so r²SCAN+rVV10 and the LDA then relaxed it too. Since the functionals then had different forms of the anatase cell, PBEsol relaxed another functional's form too. That gave no minimum of this phase over 0.5 meV per formula unit below the one that each functional already had, which may be such a form itself. Each functional's values are for the lowest minimum of this phase that it reached, to within 0.5 meV per formula unit, and any force constants that it takes from PBEsol are for PBEsol's own relaxation of that form or of its start. HSE06's energies are for the r²SCAN+rVV10 structures, as PBEsol's on a fine k-mesh plus the hybrid's change from it on a coarse one. For the anatase cell it has the lower of two: on the form that r²SCAN+rVV10 kept, and on that functional's relaxation of the one that PBEsol had chosen.", "definitions": "A formula unit is that of the undoped host, TiO₂, with its share of any added or missing atoms. Energies have no zero-point or thermal part, and no surfaces. A cell's framework is the bonds of the cations on Ti's sites, up to 1.3 times each one's mean length. The cell counts as its phase while it keeps most of the ideal framework's bonds, gains few others, and keeps roughly its shape, so it may be tilted, distorted, or rebuilt around a dopant. Coordinations are Hoppe's effective ones.", "known_errors": ["Against measurements, where the first method is judged by marks that were set beforehand.", "The enthalpy from undoped rutile to anatase, brookite and α-PbO₂-type TiO₂, in r²SCAN+rVV10, PBEsol, the LDA and HSE06: 3 changes are off by 169%, 287%, 240% and 305% of their mean size (mark 50%); the sign is right in 0, 0, 0 and 0 of 3 (mark 100%). That misses.", "Every method here puts undoped anatase, brookite and α-PbO₂-type TiO₂ below rutile, though all three are measured to lie above it.", "In four cases, finer k-meshes moved these energies by up to 1.5 meV per formula unit (6% of that difference), and HSE06's by up to 4 meV (1% of that one).", "A doped cell is one arrangement, and not an average over them. So the arrangement, and the cell's shape, can decide the sign of a change, and of a trend with the share.", "The learned potential slightly favours polar forms. Of the first 135 cells that were searched again from another seed, two ended lower, by 1 and 4 meV per formula unit. "], "doubts": ["Some of these results are doubtful; see the notes after them."], "the anatase phase's energy over the rutile one's, in meV per formula unit": {"r²SCAN+rVV10": 21.9, "PBEsol": -33.6, "LDA": -9.6, "HSE06": -69.4, "methods_agree_on_the_sign": "no"}, "the α-PbO₂-type phase's energy over the rutile one's, in meV per formula unit": {"r²SCAN+rVV10": -30.1, "PBEsol": -23.3, "LDA": -35.9, "HSE06": -8.6, "methods_agree_on_the_sign": "yes"}, "changes": {"from": "rutile TiO₂, stress-free", "the anatase phase's energy over the rutile one's, in meV per formula unit": {"r²SCAN+rVV10": 26.2, "PBEsol": 29.2, "LDA": 25.0, "HSE06": 21.9, "methods_agree_on_the_sign": "yes"}, "the α-PbO₂-type phase's energy over the rutile one's, in meV per formula unit": {"r²SCAN+rVV10": -3.5, "PBEsol": -0.9, "LDA": -7.4, "HSE06": -2.4, "methods_agree_on_the_sign": "too close to tell"}}, "each_phase_in_r²SCAN+rVV10": {"rutile": {"space_group": "Pm", "a_b_c_A": [4.64, 4.64, 3.043], "volume_per_formula_unit_A3": 32.72, "mean_bond_A_and_coordination": {"In": [2.145, 6.0], "Ti": [1.926, 5.3]}, "framework's_bonds": {"ideal": 69, "lost": 0, "new": 0}, "largest_shift_from_an_ideal_site_A": 0.38, "HSE06_gap_eV": 3.55}, "anatase": {"space_group": "Cm", "a_b_c_A": [3.769, 3.777, 9.957], "volume_per_formula_unit_A3": 35.44, "mean_bond_A_and_coordination": {"Ti": [1.938, 5.7], "In": [2.091, 5.1]}, "framework's_bonds": {"ideal": 69, "lost": 0, "new": 0}, "largest_shift_from_an_ideal_site_A": 0.62, "HSE06_gap_eV": 4.13}, "α-PbO₂-type": {"space_group": "P1", "a_b_c_A": [4.606, 5.567, 4.973], "volume_per_formula_unit_A3": 31.88, "mean_bond_A_and_coordination": {"Ti": [1.928, 5.3], "In": [2.121, 5.4]}, "framework's_bonds": {"ideal": 69, "lost": 0, "new": 0}, "largest_shift_from_an_ideal_site_A": 0.47, "HSE06_gap_eV": 4.26}}, "notes_on_the_results": {"doubts": ["The anatase cell ends in another form in PBEsol than in r²SCAN+rVV10 and the LDA, so their values are for different structures, in which some distances differ by about 1.6 Å or more, even at one volume.", "HSE06's energy for the anatase cell isn't for the form that r²SCAN+rVV10 kept, but for another of that functional's relaxed forms, which HSE06 puts 14 meV per formula unit lower."]}, "run_times": ["a search with the learned potential PET-MAD, 4 runs (35 atoms): 203 to 300 s each on 16 vCPUs (AMD EPYC, Intel Xeon).", "a search with the learned potential PET-MAD, 3 runs (35 atoms): 186 to 274 s each on 32 vCPUs (AMD EPYC).", "PBEsol relaxation in VASP, 26 runs (35 atoms): 181 to 1,045 s each on 32 vCPUs (AMD EPYC, Intel Xeon).", "PBEsol forces on displaced atoms in VASP, 33 runs (35 atoms): 1,107 to 3,324 s each on 32 vCPUs (AMD EPYC, Intel Xeon).", "r²SCAN+rVV10 relaxation in VASP, 6 runs (35 atoms): 842 to 1,848 s each on 32 vCPUs (AMD EPYC, Intel Xeon).", "PBEsol permittivity and Born charges by perturbation theory in VASP, 4 runs (35 atoms): 1,508 to 4,542 s each on 32 vCPUs (AMD EPYC).", "r²SCAN+rVV10 forces on displaced atoms in VASP, 28 runs (35 atoms): 946 to 2,016 s each on 32 vCPUs (AMD EPYC, Intel Xeon).", "LDA relaxation in VASP, 5 runs (35 atoms): 350 to 1,110 s each on 32 vCPUs (AMD EPYC, Intel Xeon).", "LDA forces on displaced atoms in VASP, 15 runs (35 atoms): 142 to 2,682 s each on 32 vCPUs (AMD EPYC, Intel Xeon).", "r²SCAN+rVV10 relaxation under constant forces in VASP, 6 runs (35 atoms): 543 to 1,541 s each on 32 vCPUs (AMD EPYC, Intel Xeon).", "r²SCAN+rVV10 levels on a fine mesh in VASP (35 atoms): 689 s on 32 vCPUs (AMD EPYC).", "PBEsol relaxation under constant forces in VASP, 3 runs (35 atoms): 435 to 1,242 s each on 32 vCPUs (AMD EPYC).", "PBEsol levels on a fine mesh in VASP, 5 runs (35 atoms): 237 to 619 s each on 32 vCPUs (AMD EPYC, Intel Xeon).", "LDA permittivity and Born charges by perturbation theory in VASP (35 atoms): 1,098 s on 32 vCPUs (AMD EPYC).", "LDA relaxation under constant forces in VASP, 2 runs (35 atoms): 311 to 891 s each on 32 vCPUs (AMD EPYC, Intel Xeon).", "LDA levels on a fine mesh in VASP (35 atoms): 563 s on 32 vCPUs (AMD EPYC).", "HSE06 single point in VASP, 4 runs (35 atoms): 577 to 1,725 s each on 32 vCPUs (AMD EPYC, Intel Xeon).", "dielectric-dependent hybrid single point in VASP (35 atoms): 961 s on 32 vCPUs (Intel Xeon)."]}